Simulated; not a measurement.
{"property": "hyperfine couplings of a paramagnetic defect, as ESR and ENDOR would see them", "host": "wurtzite GaN", "formula": "GaN", "defect": "Mn on a site of Ga next to a vacancy of N", "symbol": "Mn_Ga–v_N", "charge": 0, "spin_S": "5/2", "method": "Every coupling is calculated by DFT, and not measured, in the plane-wave PAW program VASP 6.6.1 (a patched build), with the tensors as in Szász, Hornos, Marsman and Gali (Phys. Rev. B 88, 075202). Each is under its method's name: the screened hybrid HSE06; DD-PBE0, an unscreened hybrid with a share of 1/ε∞ = 0.184 of exact exchange (with ε∞ from r²SCAN in our DFT code); the meta-GGA r²SCAN; or the GGA PBEsol. With less exact exchange a trapped carrier tends to spread further. The cell has 156 sites, on r²SCAN's lattice from our DFT code, with the Γ point alone, a cutoff of 405 eV and the PAW files Ga_d_GW, Mn_pv and N. The starting structure and the spin came from an earlier search over sites, shapes and spins, in r²SCAN and HSE06 in our DFT code. HSE06 relaxed it at that spin, aiming at forces under 0.05 eV/Å. Each method was then made self-consistent at that one structure and spin, from HSE06's orbitals. To show the one k-point's error, which is probably smaller in the hybrids, PBEsol was also run on a 2×2×2 Monkhorst–Pack mesh. The contact term includes VASP's perturbative term for the core's polarisation at Mn and N, which VASP finds with a GGA's potential in every method. It leaves out the frozen core's polarisation at Ga. No zero-field splitting is given, since this method can't give one for spins on heavier atoms or on separate anions. The calculation is scalar-relativistic, with no spin–orbit coupling, and so has no g shift and no orbital term. It has no vibrations either. Nuclear spins, moments and abundances are from EasySpin's table, after Stone (IAEA INDC(NDS)-0658 and 0650).", "lab_check": "For transition-metal guests' own nuclei, the method missed its check against 28 measured couplings: HSE06's median error in a coupling's size was 39%, with 8 within 30%. DD-PBE0's was 39%, r²SCAN's 51% and PBEsol's 48%. Even the 16 d³ and d⁵ ions of V to Fe, which have little orbital moment, were all too small in size in HSE06, by 30 to 57%. The 5 d⁷ and d⁸ ions of Co, Ni and Cu, whose orbital term is left out, were all too large, by 15 to 216%. For nuclei other than transition-metal guests' own, the method passed its check against 73 measured couplings of 45 centres: HSE06's median error in a coupling's size was 7%, with 65 within 30%. DD-PBE0's was 7%, r²SCAN's 10% and PBEsol's 19%. HSE06's median error in 16 measured quadrupole couplings' sizes was 8%, and 58 of 71 centres had the point group of their source's model. Signs weren't checked, and many of the measured values were read from abstracts or from others' tables. Another 8 measured centres have no finished calculation.", "known_error": "In tests in HSE06 on a few centres, the largest coupling of the atom with the most spin changed by up to 7% in a cell twice as large (5 centres, in SiC, AlN, Si₃N₄ and HfO₂), by up to 3% with a higher cutoff and finer grids (9 centres), and by under 1% when relaxed further (10). In the first two of those tests, weaker couplings changed by up to 11% and 6%. All of those were at the Γ point. For five more centres in smaller cells of InGaZnO₄, In₂O₃ and ZnO, three of them at a mean-value point, the higher cutoff and finer grids changed none by over 4%. In narrower gaps the spin reaches further, and the errors are larger: for Se⁺ in Si, in PBEsol, 512 sites on a mesh changed the nearest Si's coupling by about 20%, and a weaker one by over a factor of two. Each PAW file was tested on a few small radicals or free ions, against all-electron X2C in PySCF in the same functional, with the coupling's operator by our own code. Each isotope below has VASP's error in a for the worst test with s-like spin, and for the worst with pure p or d spin, whose a comes from polarisation alone, where there was such a test. Those errors are percentages of the all-electron HSE06 value, and a positive one lies on the side away from zero. With p or d spin, much of r²SCAN's and PBEsol's difference from HSE06 in a is this error in the core's treatment, so b and the atoms' spins compare the functionals more fairly. The field gradients weren't tested in that way. Quadrupole couplings of B, Zn, Ga, Ge and In may be somewhat off. Searching 61 defects again, with three times the random moves, found a lower state at 7 of their 183 stable charges (4%).", "definitions": "Couplings are for H = S·A·I, with the state's whole spin S, and include the sign of the isotope's magnetic moment. The isotropic part a is the contact term. The axial part b is half of the dipolar principal value of largest size, so an axial tensor has a + 2b along its axis and a − b across it. At g = 2, 28.0 MHz splits a line by 1 mT. Vzz is the electric field gradient's principal value of largest size, and η is |Vxx − Vyy|/|Vzz|. In the methods other than HSE06, b and Vzz are from the principal values whose axes lie nearest to HSE06's. An atom's spin is the net spin, in electrons, of all the space that is nearer to it than to any other atom, so a vacancy's is shared among its neighbours. The parts by angular momentum are those within its PAW sphere, which misses much of a diffuse orbital and can take in some of a neighbour's. Places are in Å from the defect's middle. They and the axes are in the Cartesian frame of the primitive cell below. A small v is a vacancy.", "notes": ["Spin lies in the d shell of Mn. Except in high-spin d⁵ and octahedral d³, the missing orbital term can change its couplings by up to a factor of three, or even their sign."], "structure_in_HSE06": {"in_words": "One Mn lies on a 4-fold site of Ga, with 3 N at 2.06 Å. A 4-fold site of N is empty, 1.80 Å from the Mn.", "atoms_as_element_x_y_z_spin": ["Mn 0.00 -0.85 0.29 4.58", "Ga 1.57 1.76 0.34 0.02", "Ga -1.57 1.76 0.34 0.02", "Ga 0.00 0.86 -2.25 0.01", "N -1.65 -1.92 -0.32 0.06", "N 1.65 -1.92 -0.32 0.06", "N 0.00 -0.97 2.35 0.05"]}, "spin_on_all_atoms_by_element": {"HSE06": {"Ga": 0.14, "Mn": 4.58, "N": 0.28}, "DD-PBE0": {"Ga": 0.16, "Mn": 4.53, "N": 0.32}, "r²SCAN": {"Ga": 0.18, "Mn": 4.46, "N": 0.36}, "PBEsol": {"Ga": 0.24, "Mn": 4.3, "N": 0.46}, "PBEsol on the mesh": {"Ga": 0.24, "Mn": 4.3, "N": 0.46}}, "isotopes": {"⁵⁵Mn": {"I": "5/2", "γ/2π_MHz/T": 10.529, "Q_barn": 0.33, "natural_abundance_percent": 100.0, "tests_on_radicals": {"with pure d spin": {"all_electron_a_in_HSE06_MHz": -291, "VASP's_error_percent": {"HSE06": -9, "r²SCAN": 13, "PBEsol": 0}}}}, "⁶⁹Ga": {"I": "3/2", "γ/2π_MHz/T": 10.248, "Q_barn": 0.171, "natural_abundance_percent": 60.108, "tests_on_radicals": {"with s-like spin": {"all_electron_a_in_HSE06_MHz": 1783, "VASP's_error_percent": {"HSE06": -1, "r²SCAN": -3, "PBEsol": 0}}, "with pure p spin": {"all_electron_a_in_HSE06_MHz": -310, "VASP's_error_percent": {"HSE06": 22, "r²SCAN": 31, "PBEsol": 5}}, "VASP's_error_in_b_in_HSE06_percent": -2}}, "¹⁴N": {"I": "1", "γ/2π_MHz/T": 3.078, "Q_barn": 0.02044, "natural_abundance_percent": 99.632, "tests_on_radicals": {"with s-like spin": {"all_electron_a_in_HSE06_MHz": 127, "VASP's_error_percent": {"HSE06": 2, "r²SCAN": 13, "PBEsol": 5}}, "with pure p spin": {"all_electron_a_in_HSE06_MHz": 26.2, "VASP's_error_percent": {"HSE06": 6, "r²SCAN": 67, "PBEsol": 22}}, "VASP's_error_in_b_in_HSE06_percent": 3}}}, "about_the_shells": "No symmetry was imposed on the runs. The approximate point group has those of the crystal's operations that keep the nearby atoms within 0.07 Å (0.2 Å in a flexible network, if its bonds match), and the main spins and their couplings within 15%, in HSE06 or on a mesh if one was run. Spins and tensors are averaged over it, since the supercell and its k-point often have less symmetry than the defect. Where they split like nuclei by more than that, the group found is too low. A shell is the nuclei of one element that lie about as far from the defect's middle and whose principal values match within about 5% of the largest, by symmetry or by chance. Its values are their mean, and its place, neighbours and axis are those of one of them. Only the defect's own atoms, those with the most spin and the most strongly coupled are given, and none that lies nearly as close to the defect's image in the next cell. The values are for one frozen structure, whose spin can be gathered on fewer atoms than ESR finds. A real centre that hops or tunnels between like distortions shows their average, and one on another of the host's sites may differ.", "approximate_point_group": "Cs", "shells": [{"nucleus": "⁵⁵Mn", "count": 1, "role": "the defect's own and the one with the most spin in HSE06", "place_Å": "0.00 -0.85 0.29", "neighbours": "3 N at 2.06 Å", "spin_on_each_atom": {"HSE06": 4.581, "DD-PBE0": 4.529, "r²SCAN": 4.465, "PBEsol": 4.304, "PBEsol on the mesh": 4.304}, "spin_in_its_sphere_in_HSE06": {"s": 0.034, "p": 0.072, "d": 4.256}, "isotropic_a_MHz": {"HSE06": -84.0, "DD-PBE0": -79.2, "r²SCAN": -42.8, "PBEsol": -61.2, "PBEsol on the mesh": -61.9}, "core's_part_of_a_in_HSE06_MHz": -222, "axial_b_MHz": {"HSE06": -4.67, "DD-PBE0": -4.71, "r²SCAN": -4.94, "PBEsol": -4.79, "PBEsol on the mesh": -4.74}, "principal_values_in_HSE06_MHz": [-93.3, -79.4, -79.2], "axis_of_b_in_HSE06": "0.00 0.95 -0.30", "quadrupole_coupling_eQVzz/h_MHz": {"HSE06": 56.6, "DD-PBE0": 56.4, "r²SCAN": 56.6, "PBEsol": 54.7, "PBEsol on the mesh": 52.0}, "η_in_HSE06": 0.04}, {"nucleus": "⁶⁹Ga", "count": 1, "place_Å": "0.00 0.84 2.96", "from_the_nearest_atom_with_the_most_spin_Å": 3.16, "neighbours": "4 N at 1.91 to 1.95 Å", "spin_on_each_atom": {"HSE06": 0.009, "DD-PBE0": 0.01, "r²SCAN": 0.01, "PBEsol": 0.013, "PBEsol on the mesh": 0.013}, "spin_in_its_sphere_in_HSE06": {"s": 0.003, "p": 0.002, "d": 0.003}, "isotropic_a_MHz": {"HSE06": 10.1, "DD-PBE0": 10.8, "r²SCAN": 11.5, "PBEsol": 13.0, "PBEsol on the mesh": 14.7}, "axial_b_MHz": {"HSE06": 0.65, "DD-PBE0": 0.68, "r²SCAN": 0.69, "PBEsol": 0.78, "PBEsol on the mesh": 0.77}, "principal_values_in_HSE06_MHz": [11.4, 9.76, 9.08], "axis_of_b_in_HSE06": "0.00 0.78 0.62", "quadrupole_coupling_eQVzz/h_MHz": {"HSE06": -9.37, "DD-PBE0": -9.07, "r²SCAN": -8.58, "PBEsol": -7.81, "PBEsol on the mesh": -7.96}, "η_in_HSE06": 0.61}, {"nucleus": "⁶⁹Ga", "count": 2, "place_Å": "1.59 -3.73 0.34", "from_the_nearest_atom_with_the_most_spin_Å": 3.29, "neighbours": "4 N at 1.92 to 1.96 Å", "spin_on_each_atom": {"HSE06": 0.007, "DD-PBE0": 0.008, "r²SCAN": 0.008, "PBEsol": 0.01, "PBEsol on the mesh": 0.01}, "spin_in_its_sphere_in_HSE06": {"s": 0.003, "p": 0.003, "d": 0.002}, "isotropic_a_MHz": {"HSE06": 9.66, "DD-PBE0": 10.4, "r²SCAN": 11.8, "PBEsol": 13.2, "PBEsol on the mesh": 11.2}, "axial_b_MHz": {"HSE06": 0.65, "DD-PBE0": 0.66, "r²SCAN": 0.66, "PBEsol": 0.73, "PBEsol on the mesh": 0.74}, "principal_values_in_HSE06_MHz": [11.0, 9.23, 8.79], "axis_of_b_in_HSE06": "-0.26 0.95 -0.19", "quadrupole_coupling_eQVzz/h_MHz": {"HSE06": -7.96, "DD-PBE0": -7.72, "r²SCAN": -7.37, "PBEsol": -6.72, "PBEsol on the mesh": -7.06}, "η_in_HSE06": 0.26}, {"nucleus": "⁶⁹Ga", "count": 2, "place_Å": "-1.61 -1.92 -2.24", "from_the_nearest_atom_with_the_most_spin_Å": 3.18, "neighbours": "4 N at 1.92 to 1.96 Å", "spin_on_each_atom": {"HSE06": 0.007, "DD-PBE0": 0.007, "r²SCAN": 0.007, "PBEsol": 0.01, "PBEsol on the mesh": 0.01}, "spin_in_its_sphere_in_HSE06": {"s": 0.002, "p": 0.002, "d": 0.002}, "isotropic_a_MHz": {"HSE06": 8.78, "DD-PBE0": 9.38, "r²SCAN": 10.1, "PBEsol": 11.4, "PBEsol on the mesh": 11.9}, "axial_b_MHz": {"HSE06": 0.69, "DD-PBE0": 0.71, "r²SCAN": 0.71, "PBEsol": 0.8, "PBEsol on the mesh": 0.8}, "principal_values_in_HSE06_MHz": [10.2, 8.4, 7.79], "axis_of_b_in_HSE06": "0.22 0.14 0.97", "quadrupole_coupling_eQVzz/h_MHz": {"HSE06": -7.11, "DD-PBE0": -6.85, "r²SCAN": -6.31, "PBEsol": -5.79, "PBEsol on the mesh": -5.81}, "η_in_HSE06": 0.54}, {"nucleus": "⁶⁹Ga", "count": 2, "place_Å": "-3.19 -1.00 0.34", "from_the_nearest_atom_with_the_most_spin_Å": 3.19, "neighbours": "4 N at 1.91 to 1.96 Å", "spin_on_each_atom": {"HSE06": 0.01, "DD-PBE0": 0.01, "r²SCAN": 0.011, "PBEsol": 0.014, "PBEsol on the mesh": 0.014}, "spin_in_its_sphere_in_HSE06": {"s": 0.002, "p": 0.003, "d": 0.003}, "isotropic_a_MHz": {"HSE06": 8.43, "DD-PBE0": 8.99, "r²SCAN": 9.67, "PBEsol": 11.0, "PBEsol on the mesh": 12.1}, "axial_b_MHz": {"HSE06": 0.67, "DD-PBE0": 0.69, "r²SCAN": 0.69, "PBEsol": 0.8, "PBEsol on the mesh": 0.78}, "principal_values_in_HSE06_MHz": [9.76, 8.15, 7.38], "axis_of_b_in_HSE06": "0.93 -0.29 -0.23", "quadrupole_coupling_eQVzz/h_MHz": {"HSE06": -9.78, "DD-PBE0": -9.48, "r²SCAN": -8.97, "PBEsol": -8.22, "PBEsol on the mesh": -8.34}, "η_in_HSE06": 0.52}, {"nucleus": "⁶⁹Ga", "count": 2, "place_Å": "1.58 -1.90 2.93", "from_the_nearest_atom_with_the_most_spin_Å": 3.25, "neighbours": "4 N at 1.92 to 1.97 Å", "spin_on_each_atom": {"HSE06": 0.007, "DD-PBE0": 0.007, "r²SCAN": 0.008, "PBEsol": 0.009, "PBEsol on the mesh": 0.009}, "spin_in_its_sphere_in_HSE06": {"s": 0.002, "p": 0.003, "d": 0.001}, "isotropic_a_MHz": {"HSE06": 7.88, "DD-PBE0": 8.44, "r²SCAN": 9.7, "PBEsol": 10.6, "PBEsol on the mesh": 10.2}, "axial_b_MHz": {"HSE06": 0.67, "DD-PBE0": 0.69, "r²SCAN": 0.69, "PBEsol": 0.78, "PBEsol on the mesh": 0.78}, "principal_values_in_HSE06_MHz": [9.22, 7.49, 6.94], "axis_of_b_in_HSE06": "0.72 -0.46 0.52", "quadrupole_coupling_eQVzz/h_MHz": {"HSE06": -8.7, "DD-PBE0": -8.46, "r²SCAN": -8.09, "PBEsol": -7.43, "PBEsol on the mesh": -7.61}, "η_in_HSE06": 0.45}, {"nucleus": "⁶⁹Ga", "count": 1, "place_Å": "0.00 -0.99 -4.83", "from_the_nearest_atom_with_the_most_spin_Å": 5.13, "neighbours": "4 N at 1.94 to 1.97 Å", "spin_on_each_atom": {"HSE06": 0.004, "DD-PBE0": 0.005, "r²SCAN": 0.005, "PBEsol": 0.006, "PBEsol on the mesh": 0.006}, "spin_in_its_sphere_in_HSE06": {"s": 0.001, "p": 0.003}, "isotropic_a_MHz": {"HSE06": 4.36, "DD-PBE0": 4.93, "r²SCAN": 6.44, "PBEsol": 7.75, "PBEsol on the mesh": 6.86}, "axial_b_MHz": {"HSE06": 0.53, "DD-PBE0": 0.56, "r²SCAN": 0.62, "PBEsol": 0.68, "PBEsol on the mesh": 0.68}, "principal_values_in_HSE06_MHz": [5.41, 3.84, 3.83], "axis_of_b_in_HSE06": "0.00 -0.08 1.00", "quadrupole_coupling_eQVzz/h_MHz": {"HSE06": 6.86, "DD-PBE0": 6.79, "r²SCAN": 6.78, "PBEsol": 6.49, "PBEsol on the mesh": 6.09}, "η_in_HSE06": 0.04}, {"nucleus": "¹⁴N", "count": 1, "place_Å": "0.00 -0.98 -2.86", "from_the_nearest_atom_with_the_most_spin_Å": 3.16, "neighbours": "4 Ga at 1.94 to 1.97 Å", "spin_on_each_atom": {"HSE06": 0.026, "DD-PBE0": 0.027, "r²SCAN": 0.03, "PBEsol": 0.034, "PBEsol on the mesh": 0.034}, "spin_in_its_sphere_in_HSE06": {"s": 0.003, "p": 0.015}, "isotropic_a_MHz": {"HSE06": 1.6, "DD-PBE0": 1.72, "r²SCAN": 2.16, "PBEsol": 2.28, "PBEsol on the mesh": 2.22}, "core's_part_of_a_in_HSE06_MHz": -0.2, "axial_b_MHz": {"HSE06": 0.35, "DD-PBE0": 0.36, "r²SCAN": 0.39, "PBEsol": 0.38, "PBEsol on the mesh": 0.38}, "principal_values_in_HSE06_MHz": [2.3, 1.26, 1.25], "axis_of_b_in_HSE06": "0.00 0.25 0.97", "quadrupole_coupling_eQVzz/h_MHz": {"HSE06": 0.75, "DD-PBE0": 0.73, "r²SCAN": 0.72, "PBEsol": 0.65, "PBEsol on the mesh": 0.58}, "η_in_HSE06": 0.06}], "agreement_between_methods": {"about": "Each is against HSE06. The overlap is 1 − Σ|s − s′|/Σ(|s| + |s′|) over all atoms, and is 1 where their spins are the same. The counts and the mean are over the shells above that have a principal value of 5 MHz or more in HSE06, and the mean is of the changes' sizes, in the principal value whose axis lies nearest to that of HSE06's largest.", "DD-PBE0": {"overlap_of_the_atoms'_spins": 0.99, "shells_with_the_same_sign_of_a": "7 of 7", "same_strongest_shell": true, "mean_change_in_the_largest_principal_value_percent": 7}, "r²SCAN": {"overlap_of_the_atoms'_spins": 0.98, "shells_with_the_same_sign_of_a": "7 of 7", "same_strongest_shell": true, "mean_change_in_the_largest_principal_value_percent": 24}, "PBEsol": {"overlap_of_the_atoms'_spins": 0.94, "shells_with_the_same_sign_of_a": "7 of 7", "same_strongest_shell": true, "mean_change_in_the_largest_principal_value_percent": 35}}, "host_crystal": {"space_group": "P6_3mc", "primitive_cell_Å": ["3.1839 0.0000 0.0000", "-1.5920 2.7574 0.0000", "0.0000 0.0000 5.1846"], "supercell_matrix": [[3, -1, 1], [-2, -3, 2], [1, -2, -2]], "nearest_image_Å": 12.6}, "run_times": ["a rough start in PBEsol or PBEsol+U, an HSE06 relaxation, and the couplings in HSE06 and then in the three other methods, and in PBEsol on a mesh, in VASP (155 atoms): 7,917 s on 32 vCPUs (AMD EPYC)."]}